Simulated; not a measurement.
{"formula": "PtIn5", "space_group": "P2_1/m", "property": "optical response and colour of a metal", "method": {"name": "r²SCAN", "program": "dft", "known_error": "In our tests on 21 metals, its reflectance near 633 nm missed the measured one by 4 percentage points in the median, but by 19 to 28 in copper, TiN and AuAl₂, and in an earlier test by 38 in VN."}, "notes": ["The spectrum is that of independent particles, without local fields or spin–orbit coupling. The free electrons' damping isn't calculated, but taken as 0.1 eV. The transitions between bands are smeared by 0.1 eV, and their lifetimes, which would smooth peaks and dips, are left out.", "A reflectance is a flat surface's at normal incidence, and the colour is that of its mirror reflection in daylight. They and ε are means over polarisations. The film is free-standing and has that mean ε, and the sunlight is AM1.5G. The sphere is far smaller than the wavelength, and a value for a range is a mean over photon energy.", "The lowest plasmon is taken as the first energy at which ε₁ rises through zero with an ε₂ under 2, or under 5 if that zero is sharp. The strongest peak of energy loss can lie far higher. Over 8 eV ε₁ often grazes zero, so the plasmon can be many eV wide, and another zero could have counted. Its energy hasn't been tested against measurement."], "caution": "The crystal's structure or ground state is in some doubt; see the notes after the results.", "values": {"unscreened_plasma_energy_of_free_electrons_eV": 5.65, "least_unscreened_plasma_energy_over_polarisations_eV": 4.93, "polarisation_of_plasmon_and_onset": "in the direction in which the crystal conducts best", "lowest_plasmon_eV": 11.85, "interband_onset_eV": null, "reflectance_percent": {"450 nm": 75, "550 nm": 76, "633 nm": 77, "650 nm": 77}, "permittivity_at_633_nm": {"ε1": -23, "ε2": 25}, "interband_ε2": {"0.5 eV": 124, "0.75 eV": 103, "1 eV": 74, "1.25 eV": 53, "1.5 eV": 37, "2 eV": 24, "3 eV": 9.7, "5 eV": 4.0}, "plasmonic_quality_−ε1/ε2_at_633_nm": 0.9, "colour_CIELAB": {"L*": 90, "a*": 0, "b*": 1, "C*": 1}, "sunlight_absorbed_by_an_opaque_piece_percent": 22, "daylight_through_a_10_nm_film_percent": 16, "width_of_hyperbolic_range_eV": 0.0, "absorption_of_a_small_sphere_in_water_um2_per_um3": {"400 to 700 nm": 9.7, "700 to 1350 nm": 2.2}, "mean_interband_ε2_from_800_to_2500_nm": 76}, "structure": {"cell": {"a": 4.218, "b": 8.474, "c": 7.925, "beta": 94.98}, "sites": [["Pt", "2e", 0.268, 0.25, 0.5045], ["In", "2a", 0, 0, 0], ["In", "2e", 0.4023, 0.25, 0.8678], ["In", "2e", 0.7204, 0.25, 0.2587], ["In", "4f", 0.2137, 0.5541, 0.3681]], "relaxed_in": "r²SCAN", "starting_structure": "a calculated one from the Alexandria database"}, "ground_state": {"method": "r²SCAN", "program": "dft", "energy_above_hull_meV_per_atom": 55, "magnetic_order": "none"}, "notes_on_the_results": {"notes": ["The free electrons' plasma energy is 5.65 eV (6.8 at 28° from a, 5.0 at 23° from c and 4.9 along b). The plasmon is given for light polarised in the direction in which the crystal conducts best. With the transitions between bands, the lowest plasmon lies at 11.85 eV, where that polarisation's ε₁ rises through zero and ε₂, with the free electrons' part, is 0.57.", "For light polarised in the direction in which the crystal conducts best, the ε₂ of the transitions between bands is already over 1 at 0.3 eV, the lowest energy that is looked at, so no onset is given. A clear window, in which it stays under 1 just above the plasmon, is looked for only where the plasmon lies under 5 eV.", "At 633 nm, depending on the polarisation, the reflectance runs from 75 to 79%, a contrast of 5 points by the unrounded values.", "The absorption of a small sphere of it in water has no strong, clear peak between 0.5 and 5 eV, but rises to 117 μm² per μm³ by 5 eV. The sphere's plasmon needs ε₁ near −3.5 and a small ε₂.", "The remaining notes are on the crystal's structure and ground state.", "Another structure of this formula, one from Alexandria in space group I4/mcm, lies 16 meV per atom below the crystal."]}, "run_times": {"this_property": ["r²SCAN single point with independent-particle optics (12 atoms, 250 k-points, 175 bands, k·p interpolation between the k-points): 83 s on 16 vCPUs (Intel Xeon)."]}}